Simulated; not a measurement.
{"formula": "Bi2GeO5", "space_group": "C2/c", "property": "relaxed structure and formation energy", "method": {"name": "r²SCAN", "program": "dft", "known_error": "On oxides and halides in our tests, it missed measured formation enthalpies by 0.07 eV per atom and volumes by 1% on average. Its competing phases and elements may have used one too. Put on one zero, their energies agreed within 0.13 meV per atom in nine of ten, but about one magnetic run in fifty ended in another state."}, "notes": ["A learned potential took the relaxation's first steps, and DFT finished it. No distortion of lower symmetry was looked for, except any that an order of spins or orbitals brings, so the crystal may be unstable against one.", "The values with spin–orbit coupling rest on a further run, with no atom moved. All the others leave it out. In our tests on four compounds of Pb, formation energies lay 0.12 eV per atom below measured enthalpies on average without the coupling, and 0.03 below with it.", "The hull is built from a list of measured and predicted phases of these elements, in the same method. Most of those were relaxed by a learned potential and then loosely by DFT, which in a few left the potential's cell as it was.", "Without spin–orbit coupling, which lowers free atoms of Tl, Pb, Bi and Po, the cohesive energy is too high.", "A label such as Bi1 counts that element's sites, in the structure's order.", "The formation energy is relative to rhombohedral Bi, diamond Ge and O₂ molecules.", "With spin–orbit coupling a gap in r²SCAN is usually too narrow, so it needn't be nearer the real one than the gap without."], "caution": "Some of these results are doubtful; see the notes after them.", "structure": {"cell": {"a": 15.097, "b": 7.027, "c": 11.242, "beta": 122.27}, "sites": [["Bi", "8f", 0.0461, 0.2442, 0.4911], ["Bi", "8f", 0.1431, 0.1114, 0.8463], ["Ge", "8f", 0.1825, 0.4088, 0.3141], ["O", "8f", 0.0239, 0.086, 0.9079], ["O", "8f", 0.0883, 0.5072, 0.1515], ["O", "8f", 0.1263, 0.2017, 0.3339], ["O", "8f", 0.1982, 0.1339, 0.6727], ["O", "8f", 0.2046, 0.4357, 0.9504]], "relaxed_in": "r²SCAN", "before_relaxation": {"source": "a calculated one from the Alexandria database", "space_group": "C2/c", "cell": {"a": 15.424, "b": 7.138, "c": 11.238, "beta": 122.4}, "sites": [["Bi", "8f", 0.0436, 0.2473, 0.486], ["Bi", "8f", 0.1425, 0.11, 0.8455], ["Ge", "8f", 0.1843, 0.4057, 0.3067], ["O", "8f", 0.0167, 0.0936, 0.899], ["O", "8f", 0.0895, 0.4879, 0.1352], ["O", "8f", 0.1257, 0.2073, 0.3316], ["O", "8f", 0.1982, 0.1461, 0.6796], ["O", "8f", 0.2056, 0.4271, 0.9363]]}}, "values": {"formation_energy_eV_per_atom": -1.49, "energy_above_hull_meV_per_atom": 51, "cohesive_energy_eV_per_atom": 4.32, "band_gap_eV": 3.11, "gap_is_direct": false, "least_direct_gap_eV": 3.13, "density_g_per_cm3": 7.52, "volume_Å3_per_atom": 15.76, "magnetic_order": "none", "formation_energy_with_spin_orbit_eV_per_atom": -1.363, "band_gap_with_spin_orbit_eV": 2.71, "least_direct_gap_with_spin_orbit_eV": 2.74, "dimensions_of_bonding": 3, "is_polar": false, "nearest_neighbours_Å": {"Ge–O": 1.75, "Bi–O": 2.21}, "neighbours": {"Bi1 and Bi2": "6 O at 2.21 to 2.64 Å", "Ge": "4 O (2 at 1.75 and 2 at 1.76 Å) [GeO₄ tetrahedron, angles 106 to 113°]", "O1": "4 Bi at 2.22 to 2.62 Å", "O2, O4 and O5": "1 Ge at 1.75 to 1.76 Å and 2 Bi at 2.24 to 2.57 Å", "O3": "1 Ge at 1.76 Å and 2 Bi at 2.21 and 2.64 Å"}, "shortest_distances_of_other_pairs_Å": {"Bi–Ge": 3.48, "Bi–Bi": 3.57}, "lowest_mixture_of_other_formulas": [{"formula": "Bi4Ge3O12", "space_group": "I-43d", "share_of_atoms": 0.742, "formation_energy_eV_per_atom": -1.602, "structure_is_from": "the Materials Project"}, {"formula": "Bi12GeO20", "space_group": "I23", "share_of_atoms": 0.258, "formation_energy_eV_per_atom": -1.363, "structure_is_from": "the Materials Project"}], "energy_above_that_mixture_meV_per_atom": 51}, "measured": ["Measured on Bi2GeO5 (orthorhombic, Cmc21): optical gap 3.35 eV (powder, nanostructure, from absorption edge near 370 nm, nanosheet microflowers, UV-vis diffuse reflectance).", "Measured on GeBi2O5 (Cmc21): volume 14.46 Å³/atom (diffraction)."], "notes_on_the_results": {"notes": ["Through its 6 O, each Bi shares edges with 4 Bi, and corners with 2 Bi (Bi–O–Bi 110 to 143°) and 4 Ge. Through its 4 O, Ge shares corners with 8 Bi.", "Another structure of this formula, one from the Materials Project in space group Cmc2_1, lies 43 meV per atom below the crystal. That structure has a formation energy of −1.532 eV per atom and 14.7 Å³ per atom, and is listed with 16 atoms in its primitive cell. On its own mesh of k-points, that structure's gap is 3.0 eV in r²SCAN. The Materials Project or the COD lists a sample in that space group.", "No moments survive from a start with parallel spins.", "The band gap is indirect, from Γ to the zone-boundary point k = (0.5, 0.5, −0.5). The least direct gap lies at the zone-boundary point k = (0.5, 0.5, −0.5). Here k is in the reciprocal axes of the conventional cell.", "Its band edges weren't searched for again with spin–orbit coupling, so its gap with that may be too wide.", "Without spin–orbit coupling, a wide gap in r²SCAN of an oxide of Bi is typically within about 10% of the measured edge of absorption."]}, "run_times": {"relaxation_and_ground_state": ["The learned potential PET-MAD, first guess at the structure, which DFT may not use (32 atoms): 15 s on 4 vCPUs (Intel Xeon).", "r²SCAN single point, 2 runs (32 atoms): 18 s (24 k-points, spin-polarised) and 22 s (100 k-points) on 16 vCPUs (AMD EPYC).", "r²SCAN single point (32 atoms, 12 k-points): 21 s on 4 vCPUs (AMD EPYC).", "r²SCAN relaxation (32 atoms, 24 k-points, 10 steps): 24 s on 16 vCPUs (AMD EPYC).", "r²SCAN single point with band energies, 3 runs (32 atoms, 24 k-points): from 14 s (bands at 30 k-points) to 24 s (bands at 49 k-points) on 16 vCPUs (AMD EPYC), summing to 59 s.", "r²SCAN+SOC single point with band energies (32 atoms, 12 k-points, bands at 11 k-points): 28 s on 16 vCPUs (AMD EPYC).", "Together these used 43 vCPU-minutes."]}}